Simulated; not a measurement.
{"formula": "Cu2InSn", "space_group": "Amm2", "property": "optical response and colour of a metal", "method": {"name": "r²SCAN", "program": "dft", "known_error": "In our tests on 21 metals, its reflectance near 633 nm missed the measured one by 4 percentage points in the median, but by 19 to 28 in copper, TiN and AuAl₂, and in an earlier test by 38 in VN."}, "notes": ["The spectrum is that of independent particles, without local fields or spin–orbit coupling. The free electrons' damping isn't calculated, but taken as 0.1 eV. The transitions between bands are smeared by 0.1 eV, and their lifetimes, which would smooth peaks and dips, are left out.", "A reflectance is a flat surface's at normal incidence, and the colour is that of its mirror reflection in daylight. They and ε are means over polarisations. The film is free-standing and has that mean ε, and the sunlight is AM1.5G. The sphere is far smaller than the wavelength, and a value for a range is a mean over photon energy.", "r²SCAN puts the filled d bands of Cu too high, so any transitions from them begin too low, in a true metal by some tenths of an eV.", "The lowest plasmon is taken as the first energy at which ε₁ rises through zero with an ε₂ under 2, or under 5 if that zero is sharp. The strongest peak of energy loss can lie far higher. Over 8 eV ε₁ often grazes zero, so the plasmon can be many eV wide, and another zero could have counted. Its energy hasn't been tested against measurement.", "The remaining notes are on the crystal's structure and ground state.", "r²SCAN puts grey tin, the reference for Sn, about 0.1 eV per atom too far below white tin, the metal (against the real difference in Mehl et al., arXiv:2010.07168). So a metal's formation energy can be about 0.1 eV too high for each Sn atom, as our fit to measured intermetallics also finds, with a wide scatter. That changes its energy above the hull only where elemental Sn is a competing phase."], "structure": {"cell": {"a": 4.095, "b": 3.614, "c": 9.61}, "sites": [["Cu", "2a", 0, 0, 0], ["Cu", "2b", 0.5, 0, 0.1512], ["In", "2a", 0, 0, 0.7203], ["Sn", "2b", 0.5, 0, 0.4319]], "relaxed_in": "r²SCAN", "starting_structure": "a calculated one from the Alexandria database"}, "values": {"unscreened_plasma_energy_of_free_electrons_eV": 8.33, "least_unscreened_plasma_energy_over_polarisations_eV": 7.29, "polarisation_of_plasmon_and_onset": "along b", "lowest_plasmon_eV": 12.57, "interband_onset_eV": null, "reflectance_percent": {"450 nm": 74, "550 nm": 77, "633 nm": 75, "650 nm": 75}, "permittivity_at_633_nm": {"ε1": -20, "ε2": 25}, "interband_ε2": {"0.5 eV": 77, "0.75 eV": 76, "1 eV": 41, "1.25 eV": 27, "1.5 eV": 24, "2 eV": 24, "3 eV": 11, "5 eV": 4.9}, "plasmonic_quality_−ε1/ε2_at_633_nm": 0.78, "colour_CIELAB": {"L*": 90, "a*": -2, "b*": 2, "C*": 3}, "sunlight_absorbed_by_an_opaque_piece_percent": 21, "daylight_through_a_10_nm_film_percent": 16, "width_of_hyperbolic_range_eV": 0.0, "absorption_of_a_small_sphere_in_water_um2_per_um3": {"400 to 700 nm": 10, "700 to 1350 nm": 2.4}, "mean_interband_ε2_from_800_to_2500_nm": 49}, "ground_state": {"method": "r²SCAN", "program": "dft", "energy_above_hull_meV_per_atom": 79, "magnetic_order": "none"}, "notes_on_the_results": {"notes": ["The free electrons' plasma energy is 8.33 eV (8.3 along a, 9.3 along b and 7.3 along c). The plasmon is given for light polarised along b, where the crystal conducts best. With the transitions between bands, the lowest plasmon lies at 12.57 eV, where that polarisation's ε₁ rises through zero and ε₂, with the free electrons' part, is 0.69.", "Up to 8 eV, the mean ε₂ of the transitions between bands has a local peak of 91 at 0.6 eV. For light polarised along b, the ε₂ of the transitions between bands is already over 1 at 0.3 eV, the lowest energy that is looked at, so no onset is given. A clear window, in which it stays under 1 just above the plasmon, is looked for only where the plasmon lies under 5 eV.", "At 633 nm, by axis, ε is −18 + 22i along a, −27 + 17i along b and −14 + 35i along c. Depending on the polarisation, it reflects 73% along a, 83% along b and 70% along c, a contrast of 13 points.", "The absorption of a small sphere of it in water has no strong, clear peak between 0.5 and 5 eV, but rises to 90 μm² per μm³ by 5 eV. The sphere's plasmon needs ε₁ near −3.5 and a small ε₂.", "The remaining notes are on the crystal's structure and ground state.", "Another structure of this formula, one from Alexandria in space group Pmmn, lies 51 meV per atom below the crystal."]}, "run_times": {"this_property": ["r²SCAN single point with independent-particle optics (4 atoms, 864 k-points, 432-point k-mesh for the optics, 56 bands, k·p interpolation between the k-points): 31 s on 4 vCPUs (AMD EPYC)."]}}